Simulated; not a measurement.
{"formula": "Cr2Zn9Ga3", "space_group": "P-3m1", "property": "orbital make-up of the electronic states", "method": {"name": "r²SCAN, with Löwdin's projections of the states", "program": "our DFT code", "known_error": "In our tests on 61 crystals, our DFT code and VASP agreed within 0.05 eV on a centre and 1 point on a share nine times in ten, but another choice of orbitals often changes a share by 10 to 60% of itself, and typically moves a centre by 0.1 eV, or by 0.3 for an early metal's d and 0.7 for a metal's p."}, "notes": ["Our DFT code projects the states on free atoms' orbitals, made orthogonal by Löwdin's method, and our own script averages over energy, so counts and shares are approximate.", "A shell's centre is the mean energy of the middle 80% of its filled states, over all its element's atoms, and its marks are the means around their 10% and 90% points. Its count includes its share of the bonds, so a formally empty shell has one too.", "In our tests against measurement (in arXiv:1505.05245 and arXiv:2007.11150), r²SCAN put the d states of Zn and Cd 1.6 to 3.2 eV too high.", "Energies are from the Fermi level, and states are counted down to −17 eV. A shell may have gaps between its marks, so its centre is a mean and needn't be a level. Weight in a distant band can pull a mark far out, and the centre too.", "Densities of states are of both spins, and are converged to about 5%, except beside narrow peaks and in dips. Those at the Fermi level are averaged over about 0.1 eV, so beside a steep edge they take in its tail.", "The remaining notes are on the crystal's structure and ground state.", "r²SCAN puts the magnetic metals Cr, Fe and Co too low in energy beside many of their compounds, so one that has been made can seem unstable, most of all where that element is among its competing phases.", "r²SCAN can give a metal moments that are too large, or that the real one lacks, and can choose the wrong order."], "caution": "Some of these results are doubtful; see the notes after them.", "values": {"filled_shells": {"Cr 3d": {"electrons_per_atom": 5.6, "centre_eV": -1.94, "lower_mark_eV": -4.4, "upper_mark_eV": -0.6}, "Zn 3d": {"electrons_per_atom": 10.0, "centre_eV": -7.71, "lower_mark_eV": -8.3, "upper_mark_eV": -7.2}, "Ga 4s": {"electrons_per_atom": 1.2, "centre_eV": -6.78, "lower_mark_eV": -10.6, "upper_mark_eV": -2.3}, "Ga 4p": {"electrons_per_atom": 2.6, "centre_eV": -4.11, "lower_mark_eV": -8.8, "upper_mark_eV": -0.9}}, "states_at_the_fermi_level_per_eV_per_atom": 0.44, "mean_states_per_eV_per_atom_in_ranges_from_the_fermi_level": {"−1.5 to 0 eV": 0.39, "−0.3 to 0 eV": 0.35, "0 to 0.3 eV": 0.36, "0 to 1.5 eV": 0.4}, "shares_at_the_fermi_level_percent": {"Cr 3d": 38, "Ga 4p": 17, "Ga 4s": 2, "Zn 3d": 1, "the rest": 41}, "states_at_the_fermi_level_per_eV_per_atom_of_its_element": {"Cr 3d": 1.19, "Zn 3d": 0.01, "Ga 4s": 0.044, "Ga 4p": 0.36}}, "structure": {"cell": {"a": 5.389, "c": 8.556}, "sites": [["Cr", "2d", "1/3", "2/3", 0.2602], ["Zn", "3e", 0.5, 0, 0], ["Zn", "6i", 0.1597, 0.8403, 0.7565], ["Ga", "3f", 0.5, 0, 0.5]], "relaxed_in": "r²SCAN", "starting_structure": "a guess, made by putting other elements into another crystal's structure, and relaxing or resizing it with learned potentials"}, "ground_state": {"method": "r²SCAN", "program": "our DFT code", "energy_above_hull_meV_per_atom": 54, "magnetic_order": "antiferromagnetic"}, "notes_on_the_results": {"notes": ["Within 1.5 eV of the Fermi level the density of states, per eV and atom and averaged over about 0.1 eV, is highest (0.59) at +1.15 eV. Within 1.5 eV of the Fermi level it is lowest (0.24) at −0.35 eV.", "The rest of the states lies in shells that aren't named, such as most elements' outer s, or in no orbital, as between the atoms. At the Fermi level it is so large that the named shells are a poor description. Most metals' empty p shells aren't projected on, so their neighbours' counts and shares take in part of that weight."]}, "run_times": {"this_property": ["Our DFT code, r²SCAN single point with density of states (14 atoms, 256 k-points, 1,568-point k-mesh for the density of states, spin-polarised): 1.9 min on 16 vCPUs (AMD EPYC)."]}}